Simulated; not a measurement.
{"material": "amorphous Si₇₆Ca₂₄ oxynitride with 18% N", "nominal_atomic_percent": {"Ca": 9.18, "N": 11.12, "O": 50.64, "Si": 29.07}, "how_its_cells_were_made": "The learned potential PET-MAD-S 1.6 cooled 6 melts of about 100 atoms (starting temperature 3700 to 4200 K) at 82 to 93 K/ps, with its pressure corrected to DFT's, to 45% of their starting temperature, and then to 300 K in a few ps. VASP, in r²SCAN+rVV10 without spin, then relaxed each glass's atoms and volume at 0 K. Springs kept the hot anions from pairing. So fast a quench leaves more disorder than a real glass has, and the composition may really crystallise or unmix.", "cell": "Number 1 of 6. One cell's values scatter about the glass's.", "atoms_in_the_cell": {"Ca": 9, "N": 12, "O": 51, "Si": 30}, "structure": {"method": "A learned potential's quench, last relaxed in r²SCAN+rVV10 by our DFT code.", "cubic_cell_side_angstrom": 11.26, "positions_angstrom": {"Ca": [[7.77, 1.11, 0.34], [9.09, 11.2, 6.07], [5.86, 9.16, 9.84], [5.46, 3.64, 0.58], [2.5, 0.19, 6.93], [2.12, 4.25, 2.99], [5.4, 5.74, 7.79], [0.82, 8.16, 0.21], [10.13, 7.93, 3.79]], "N": [[7.07, 2.07, 6.13], [8.41, 5.79, 10.64], [2.46, 11.04, 0.28], [2.59, 5.2, 5.15], [4.81, 3.85, 6.56], [3.71, 11.17, 8.97], [4.01, 9.91, 5.82], [8.22, 6.47, 4.01], [3.68, 8.96, 10.97], [0.99, 7.2, 7.53], [4.73, 0.55, 3.75], [9.98, 7.79, 10.82]], "O": [[1.64, 4.41, 9.22], [7.16, 10.98, 2.64], [8.98, 3.75, 8.78], [7.47, 3.22, 10.87], [0.25, 11.16, 6.07], [9.73, 6.43, 8.33], [2.9, 9.34, 2.47], [2.22, 3.07, 6.85], [2.13, 7.89, 4.67], [7.75, 7.95, 9.05], [10.17, 5.73, 1.55], [3.68, 4.54, 10.79], [1.18, 4.75, 0.65], [2.31, 7.0, 9.97], [5.9, 8.67, 7.51], [9.41, 1.52, 1.65], [0.78, 7.74, 2.4], [2.15, 0.55, 4.38], [11.15, 4.58, 7.27], [4.3, 1.71, 10.9], [8.9, 2.74, 4.03], [10.11, 3.72, 11.11], [6.06, 1.8, 1.65], [3.22, 2.82, 4.43], [4.65, 1.07, 6.3], [4.97, 10.61, 1.39], [8.35, 4.53, 5.98], [6.27, 0.09, 10.06], [4.15, 6.86, 3.58], [3.75, 6.8, 1.03], [4.31, 7.12, 6.13], [5.06, 6.9, 9.82], [0.11, 2.46, 8.35], [11.04, 3.43, 2.45], [4.2, 4.54, 2.29], [0.61, 9.84, 3.77], [5.45, 2.08, 8.5], [3.41, 8.43, 8.06], [6.17, 6.28, 2.04], [2.94, 1.79, 2.06], [9.63, 2.41, 6.47], [8.93, 9.78, 4.19], [1.86, 2.49, 11.03], [10.07, 6.54, 5.83], [8.36, 7.6, 1.7], [8.55, 9.34, 6.99], [10.93, 1.13, 3.8], [6.61, 8.55, 3.38], [1.53, 9.39, 9.38], [7.47, 6.81, 6.69], [6.61, 10.55, 5.16]], "Si": [[4.57, 6.08, 2.25], [7.51, 8.28, 7.43], [9.03, 7.07, 9.62], [10.91, 6.36, 7.24], [1.19, 3.62, 7.93], [4.97, 0.92, 9.55], [9.22, 6.72, 0.64], [3.3, 1.41, 3.63], [9.99, 2.15, 2.94], [2.19, 4.08, 10.73], [7.28, 7.15, 2.87], [5.06, 11.08, 5.29], [5.59, 2.35, 6.85], [10.89, 4.34, 1.1], [3.24, 6.7, 4.92], [2.88, 1.42, 0.42], [3.54, 9.94, 1.12], [7.39, 9.91, 3.85], [1.96, 7.93, 8.6], [4.4, 8.65, 6.77], [0.6, 0.04, 4.52], [8.3, 2.95, 5.54], [2.84, 10.22, 10.02], [3.79, 7.2, 10.73], [8.67, 4.12, 10.38], [8.47, 6.08, 5.56], [3.35, 3.84, 5.77], [10.07, 3.25, 7.75], [1.69, 8.68, 3.32], [5.72, 0.45, 2.37]]}}, "density": {"method": "The volume that VASP's r²SCAN+rVV10 gave after the learned potential's quench.", "known_error": "It was 4% from the measured density (root mean square) in 45 oxide glasses and dense films.", "g_per_cm3": 2.54}, "thermal_conductivity": {"method": "Calculated by the harmonic theory of Allen and Feldman, in r²SCAN+rVV10 without spin, by our plane-wave PAW DFT code. That relaxed the cell's atoms again at its volume, to 0.003 eV/Å, and found its force constants by perturbation theory, at 500 eV and Γ. They were interpolated to 4×4×4 wavevectors, with the long-ranged forces of the Born charges. A mode's diffusivity sums its couplings to the others by the heat flux, and we gave that sum's delta function a Gaussian's standard deviation of 1.4 meV, which is four spacings of the lower half of the modes. The modes have Bose–Einstein statistics, and the structure is frozen at every temperature. Anharmonicity, the long free paths of sound waves, any electrons' heat and a film's interfaces are left out.", "known_error": "It usually reads low, and it failed its check on films. For about 55 bulk oxide glasses at room temperature, it gave a median 0.8 of the measured value, and 0.65 to 1.1 for eight in ten. About a quarter of those were measured as diffusivities, which we multiplied by our own heat capacities. For 19 oxide and nitride films the median was 0.8 too, but that range was 0.5 to 1.6, and it predicted the changes between one laboratory's films no better than assuming none. In–Zn and In–Ga–Zn oxides read 0.45 to 0.75, and no oxide of Hf or Zr could be checked. Other temperatures are nearly unchecked, and the cold values can be much lower still, as Si₃N₄'s was at 100 K.", "at_300_k_w_per_m_k": 0.903, "along_x_y_and_z_at_300_k_w_per_m_k": [0.846, 0.778, 1.08], "by_temperature_w_per_m_k": {"100 K": 0.439, "150 K": 0.62, "200 K": 0.746, "250 K": 0.836, "300 K": 0.903, "400 K": 0.994, "500 K": 1.05, "600 K": 1.09}}, "dielectric_response": {"method": "Perturbation theory in r²SCAN+rVV10 by our DFT code, on a shifted 2×2×2 mesh, with the ions' part from the harmonic modes at Γ. One soft mode can dominate that part in a cell.", "known_error": "These weren't themselves checked against measurements. In 356 oxide cells both constants were a median 2% above those of a method in VASP, whose static constant erred by about 25% against measured oxides. That one was 1.6 to 1.8 times too high for five of nine films with much La or Zr, and only 0.4 to 0.6 of the four highest measured constants, those of Nb₂O₅, SrTa₂O₆, LaLuO₃ and a bismuth borate.", "electronic_dielectric_constant": 2.63, "static_dielectric_constant": 6.68, "mean_born_charges_e": {"Ca": 2.36, "N": -2.05, "O": -1.78, "Si": 3.14}}, "run_times": ["r²SCAN+rVV10 relaxation, perturbation theory with a field and Allen–Feldman sums in our DFT code (102 atoms): 409 s on 16 vCPUs (AMD EPYC)."]}